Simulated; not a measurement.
{"formula": "Ca2NF", "space_group": "R3m", "property": "band gap", "method": {"name": "HSE06, without phonons or spin–orbit coupling, but for the values that name the coupling", "program": "dft", "known_error": "In our tests on 150 semiconductors to which it gave 1 to 4 eV, HSE06 missed the measured gap by 0.3 eV on average, and was up to about 1 eV too narrow in ionic ones."}, "notes": ["Coordinates of k are in the reciprocal axes of the conventional cell."], "caution": "The crystal's structure or ground state is in some doubt; see the notes after the results.", "structure": {"cell": {"a": 3.468, "c": 18.011}, "sites": [["Ca", "3a", 0, 0, 0], ["Ca", "3a", 0, 0, 0.1921], ["N", "3a", 0, 0, 0.5953], ["F", "3a", 0, 0, 0.4223]], "relaxed_in": "r²SCAN", "starting_structure": "a calculated one from the Alexandria database"}, "values": {"band_gap_eV": 2.85, "gap_type": "indirect, but nearly direct", "valence_top_at": "zone-boundary point k = (0, 0, 1.5)", "conduction_bottom_at": "Γ", "least_direct_gap_eV": 2.88, "least_direct_gap_at": "Γ", "band_gap_with_spin_orbit_eV": 2.85}, "ground_state": {"method": "r²SCAN", "program": "dft", "energy_above_hull_meV_per_atom": 79, "band_gap_eV": 2.24, "magnetic_order": "none"}, "notes_on_the_results": {"notes": ["Spin–orbit coupling doesn't change the gap in r²SCAN on this structure, and so is taken not to change HSE06's.", "The remaining notes are on the crystal's structure and ground state.", "The crystal lies 79 meV per atom above another structure of this formula, one from the Materials Project in space group I4_1/amd."]}, "run_times": {"this_property": ["HSE06 single point with band energies (4 atoms, 196 k-points, bands at 6 k-points): 12 s on 16 vCPUs (AMD EPYC).", "r²SCAN+SOC single point with band energies (4 atoms, 196 k-points, with a search for the band edges over many further k-points): 10 s on 4 vCPUs (AMD EPYC).", "Together these used 3.9 vCPU-minutes.", "Of these, the runs added for a study of the band edges with spin–orbit coupling (methods run: r²SCAN+SOC) used 40 vCPU-seconds.", "A calculation may also rest on runs that weren't added for it."]}}